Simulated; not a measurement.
{"formula": "Mg5Pd2Zn5", "space_group": "Immm", "property": "optical response and colour of a metal", "method": {"name": "r²SCAN", "program": "dft", "known_error": "In our tests on 21 metals, its reflectance near 633 nm missed the measured one by 4 percentage points in the median, but by 19 to 28 in copper, TiN and AuAl₂, and in an earlier test by 38 in VN."}, "notes": ["The spectrum is that of independent particles, without local fields or spin–orbit coupling. The free electrons' damping isn't calculated, but taken as 0.1 eV. The transitions between bands are smeared by 0.1 eV, and their lifetimes, which would smooth peaks and dips, are left out.", "A reflectance is a flat surface's at normal incidence, and the colour is that of its mirror reflection in daylight. They and ε are means over polarisations. The film is free-standing and has that mean ε, and the sunlight is AM1.5G. The sphere is far smaller than the wavelength, and a value for a range is a mean over photon energy. The dip is the lowest clear local minimum from 390 to 750 nm, and its place is only rough.", "The lowest plasmon is taken as the first energy at which ε₁ rises through zero with an ε₂ under 2, or under 5 if that zero is sharp. The strongest peak of energy loss can lie far higher. Over 8 eV ε₁ often grazes zero, so the plasmon can be many eV wide, and another zero could have counted. Its energy hasn't been tested against measurement."], "caution": "The crystal's structure or ground state is in some doubt; see the notes after the results.", "values": {"unscreened_plasma_energy_of_free_electrons_eV": 5.95, "least_unscreened_plasma_energy_over_polarisations_eV": 5.33, "polarisation_of_plasmon_and_onset": "along a", "lowest_plasmon_eV": 12.42, "interband_onset_eV": null, "reflectance_percent": {"450 nm": 69, "550 nm": 68, "633 nm": 73, "650 nm": 73}, "permittivity_at_633_nm": {"ε1": -17, "ε2": 20}, "dip_in_reflectance": {"wavelength_nm": 500, "reflectance_percent": 64}, "interband_ε2": {"0.5 eV": 117, "0.75 eV": 60, "1 eV": 33, "1.25 eV": 25, "1.5 eV": 23, "2 eV": 19, "3 eV": 9.9, "5 eV": 3.0}, "plasmonic_quality_−ε1/ε2_at_633_nm": 0.84, "colour_CIELAB": {"L*": 86, "a*": 4, "b*": 1, "C*": 4}, "sunlight_absorbed_by_an_opaque_piece_percent": 26, "daylight_through_a_10_nm_film_percent": 23, "width_of_hyperbolic_range_eV": 0.0, "absorption_of_a_small_sphere_in_water_um2_per_um3": {"400 to 700 nm": 14, "700 to 1350 nm": 3.5}, "mean_interband_ε2_from_800_to_2500_nm": 45}, "structure": {"cell": {"a": 4.343, "b": 8.643, "c": 11.039}, "sites": [["Mg", "2a", 0, 0, 0], ["Mg", "8l", 0, 0.3058, 0.1499], ["Pd", "4j", 0.5, 0, 0.154], ["Zn", "2c", 0.5, 0.5, 0], ["Zn", "4h", 0, 0.28, 0.5], ["Zn", "4i", 0, 0, 0.2705]], "relaxed_in": "r²SCAN", "starting_structure": "a calculated one from the Alexandria database"}, "ground_state": {"method": "r²SCAN", "program": "dft", "energy_above_hull_meV_per_atom": 83, "magnetic_order": "none"}, "notes_on_the_results": {"notes": ["The free electrons' plasma energy is 5.95 eV (6.8 along a, 5.3 along b and 5.6 along c). The plasmon is given for light polarised along a, where the crystal conducts best. With the transitions between bands, the lowest plasmon lies at 12.42 eV, where that polarisation's ε₁ rises through zero and ε₂, with the free electrons' part, is 0.71.", "For light polarised along a, the ε₂ of the transitions between bands is already over 1 at 0.3 eV, the lowest energy that is looked at, so no onset is given. A clear window, in which it stays under 1 just above the plasmon, is looked for only where the plasmon lies under 5 eV.", "The absorption of a small sphere of it in water has no strong, clear peak between 0.5 and 5 eV, but rises to 173 μm² per μm³ by 5 eV. The sphere's plasmon needs ε₁ near −3.5 and a small ε₂.", "The remaining notes are on the crystal's structure and ground state.", "The crystal's relaxation moved far from the starting structure.", "The crystal's relaxation began in space group C2/m with 12 atoms in the primitive cell, and ended within 0.03 Å of the higher symmetry of space group Immm."]}, "run_times": {"this_property": ["r²SCAN single point with independent-particle optics (12 atoms, 288 k-points, 144-point k-mesh for the optics, 147 bands, k·p interpolation between the k-points): 1.9 min on 16 vCPUs (Intel Xeon)."]}}